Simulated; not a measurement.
{"formula": "La6SnSb5", "space_group": "C2/m", "property": "electric field gradients and quadrupole couplings", "method": {"name": "r²SCAN+rVV10", "program": "dft", "known_error": "In our tests on 74 crystals, 83 quadrupole couplings of various elements lay typically 10% from the measured ones, and within 25% four times in five, though small ones can be far off."}, "notes": ["Spin–orbit coupling is left out, which can move the gradients at and beside Sn and Sb. In our tests it moved some heavy elements' by next to nothing, and Bi's in Bi₂Se₃ by over half."], "caution": "Some of these results are doubtful; see the notes after them.", "structure": {"cell": {"a": 8.011, "b": 13.866, "c": 7.991, "beta": 109.6}, "sites": [["La", "4i", 0.2517, 0, 0.7491], ["La", "8j", 0.2491, 0.3323, 0.7501], ["Sn", "2a", 0, 0, 0], ["Sb", "2d", 0, 0.5, 0.5], ["Sb", "4g", 0, 0.3335, 0], ["Sb", "4h", 0, 0.1671, 0.5]], "relaxed_in": "r²SCAN+rVV10", "starting_structure": "a calculated one from the Alexandria database"}, "values": {"sites": null}, "ground_state": {"method": "r²SCAN+rVV10", "program": "dft", "energy_above_hull_meV_per_atom": 55, "magnetic_order": "none"}, "notes_on_the_results": {"notes": ["The gradients are for atoms at rest. Vzz is the tensor's principal value of largest size, in 10²¹ V/m², and η its asymmetry. C_Q is the size of eQVzz/h, for ¹²¹Sb, which has spin 5/2 and Q = −543 mb (Stone, IAEA, INDC(NDS)-0833, 2021). A site's number counts its element's sites in the structure's order. None is given as a value, since a gradient at Sb didn't settle.", "At Sb1, Vzz = −1.46 along b and η = 0.46, so ¹²¹Sb has C_Q = 19.1 MHz and its highest NQR line at 5.52 MHz. A coarser mesh of k-points changes it by 9%.", "The gradient at Sb2 didn't settle, since its Vzz of about −0.43 changes by 0.15 on a coarser mesh of k-points.", "The gradient at Sb3 didn't settle, since its Vzz of about −0.80 changes by 0.20 on a coarser mesh of k-points.", "By Löwdin's projections, Sb1's p orbital along the axis of Vzz holds 1.30 electrons, and the two across it 1.28 each on average. These counts move charge from anions to cations, so they compare only between sites with like neighbours, and to about 0.03 electron. In our tests an imbalance of under 0.2 electron followed the gradient poorly.", "Vzz at other sites: La1 +0.53, La2 +0.35, Sn +2.06. Vzz at Sn is unsure, since it changes much with the k-points.", "At another element's site that isn't called unsure, a coarser mesh of k-points may change the gradient by up to a quarter, or by 0.04 × 10²¹ V/m² where it is small."]}, "run_times": {"this_property": ["r²SCAN+rVV10 single point with electric field gradients, 2 runs (12 atoms): 28 s (252 k-points) and 39 s (8×8×8 k-mesh) on 16 vCPUs (AMD EPYC).", "r²SCAN+rVV10 single point (12 atoms, 252 k-points): 33 s on 16 vCPUs (AMD EPYC).", "Together these used 27 vCPU-minutes."]}}